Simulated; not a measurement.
{"formula": "PtZnAl2", "space_group": "Cmcm", "property": "Bader charges", "method": {"name": "r²SCAN, with Bader's analysis of the density", "program": "our DFT code", "known_error": "In our tests on over 100 crystals, our DFT code's and VASP's mean charges of an element differed by 0.01 e in the median, and by about 0.3 e at most, in perchlorates, where our DFT code's match a calculation with all the electrons."}, "notes": ["A Bader charge is not an oxidation state: in a salt it's usually smaller, and in an alloy it also counts how the atoms share the space.", "Our own script averages the atoms' charges, and gives any maximum of the density on a bond between two like atoms of a non-metal or metalloid to those atoms.", "Electrons between the atoms, as in an electride, count as an atom's unless the density has a maximum there.", "The values leave out spin–orbit coupling."], "structure": {"cell": {"a": 3.244, "b": 9.488, "c": 8.109}, "sites": [["Pt", "4c", 0, 0.2383, 0.25], ["Zn", "4c", 0, 0.9604, 0.25], ["Al", "8f", 0, 0.3641, 0.5377]], "relaxed_in": "r²SCAN", "starting_structure": "a calculated one from the Alexandria database"}, "values": {"mean_charges_e": {"Pt": -3.13, "Zn": 0.29, "Al": 1.42}, "mean_basin_volumes_Å3": {"Pt": 29.4, "Zn": 13.9, "Al": 9.5}}, "ground_state": {"method": "r²SCAN", "program": "our DFT code", "energy_above_hull_meV_per_atom": 126, "magnetic_order": "none"}, "run_times": {"this_property": ["Our DFT code, r²SCAN single point with Bader charges (8 atoms, 800 k-points): 60 s on 4 vCPUs (Intel Xeon)."]}}